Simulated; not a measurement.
{"formula": "RbGa3(SeO3)2F6", "space_group": "P6_3mc", "property": "orbital make-up of the electronic states", "method": {"name": "r²SCAN, with Löwdin's projections of the states", "program": "our DFT code", "known_error": "In our tests on 61 crystals, our DFT code and VASP agreed within 0.05 eV on a centre and 1 point on a share nine times in ten, but another choice of orbitals often changes a share by 10 to 60% of itself, and typically moves a centre by 0.1 eV, or by 0.3 for an early metal's d and 0.7 for a metal's p."}, "notes": ["Our DFT code projects the states on free atoms' orbitals, made orthogonal by Löwdin's method, and our own script averages over energy, so counts and shares are approximate.", "A shell's centre is the mean energy of the middle 80% of its filled states, over all its element's atoms, and its marks are the means around their 10% and 90% points. Its count includes its share of the bonds, so a formally empty shell has one too.", "What a shell has below the lowest energy that is counted, as in the 2s bands of N, O and F, is left out, so its count can be short.", "Energies are from the valence-band top, and states are counted down to −12 eV, or −17 for Rb 4p and Ga 4s. A shell may have gaps between its marks, so its centre is a mean and needn't be a level. Weight in a distant band can pull a mark far out, and the centre too.", "The shares of the highest filled and the lowest empty state are means over any states that are degenerate with them. Those within 0.3 eV can differ, since a flatter band nearby can outweigh that state.", "The rest of the states lies in shells that aren't named, such as most elements' outer s, or in no orbital, as between the atoms. Most metals' empty p shells aren't projected on, so their neighbours' counts and shares take in part of that weight.", "These states are calculated without spin–orbit coupling, which would split Rb 4p and Se 4p.", "The remaining notes are on the crystal's structure and ground state.", "The gap in r²SCAN is typically 20 to 30% too narrow, by our tests."], "structure": {"cell": {"a": 7.181, "c": 11.737}, "sites": [["Rb", "2b", "1/3", "2/3", 0.0051], ["Ga", "6c", 0.1662, 0.8338, 0.305], ["Se", "2a", 0, 0, 0.0891], ["Se", "2b", "1/3", "2/3", 0.5224], ["O", "6c", 0.1244, 0.8756, 0.1507], ["O", "6c", 0.2092, 0.7908, 0.4615], ["F", "6c", 0.1283, 0.8717, 0.8457], ["F", "6c", 0.46, 0.54, 0.2679]], "relaxed_in": "r²SCAN", "starting_structure": "a measured one from the Crystallography Open Database"}, "values": {"filled_shells": {"Rb 4p": {"electrons_per_atom": 6.0, "centre_eV": -8.24, "lower_mark_eV": -8.3, "upper_mark_eV": -8.2}, "Ga 4s": {"electrons_per_atom": 0.5, "centre_eV": -6.48, "lower_mark_eV": -8.8, "upper_mark_eV": -2.2}, "Ga 4p": {"electrons_per_atom": 0.7, "centre_eV": -4.49, "lower_mark_eV": -7.2, "upper_mark_eV": -1.6}, "Se 4p": {"electrons_per_atom": 2.1, "centre_eV": -3.95, "lower_mark_eV": -6.3, "upper_mark_eV": -0.7}, "O 2p": {"electrons_per_atom": 4.9, "centre_eV": -1.98, "lower_mark_eV": -6.0, "upper_mark_eV": -0.2}, "F 2p": {"electrons_per_atom": 5.6, "centre_eV": -3.35, "lower_mark_eV": -5.5, "upper_mark_eV": -2.0}}, "shares_within_0.3_eV_of_the_valence_band_top_percent": {"O 2p": 77, "F 2p": 8, "Se 4p": 7, "Ga 4p": 1, "Ga 4s": 1, "the rest": 7}, "shares_within_0.3_eV_of_the_conduction_band_bottom_percent": {"Se 4p": 34, "Ga 4s": 21, "O 2p": 14, "Ga 4p": 4, "F 2p": 4, "the rest": 24}, "shares_of_the_highest_filled_state_percent": {"O 2p": 96, "F 2p": 3, "the rest": 1}, "shares_of_the_lowest_empty_state_percent": {"Se 4p": 37, "Ga 4s": 19, "O 2p": 14, "Ga 4p": 4, "F 2p": 3, "the rest": 23}}, "ground_state": {"method": "r²SCAN", "program": "our DFT code", "energy_above_hull_meV_per_atom": 0, "magnetic_order": "none"}, "notes_on_the_results": {"notes": ["The highest energy at which Rb 4p holds most of the states is −8.17 eV, and the next band begins 0.55 eV above that."]}, "run_times": {"this_property": ["Our DFT code, r²SCAN single point with density of states (36 atoms, 48 k-points, 405-point k-mesh for the density of states): 79 s on 16 vCPUs (AMD EPYC)."]}}